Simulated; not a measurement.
{"formula": "NiGa2O4", "space_group": "R3m", "property": "band gap", "method": {"name": "HSE06, without phonons or spin–orbit coupling", "program": "dft", "known_error": "In our tests on 44 magnetic insulators of 3d metals, HSE06 missed the measured gap, mostly an edge of absorption, by 0.7 eV on average, and was usually too wide."}, "notes": ["Whether the gap is direct is judged in the zone of the magnetic cell, which is twice as large as the crystal's primitive cell and folds its bands.", "Excitations within a partly filled d shell can absorb light far below this gap.", "The remaining notes are on the crystal's structure and ground state.", "r²SCAN+U can choose the wrong magnetic order, or give one to a crystal that really has none."], "caution": "The crystal's structure or ground state is in some doubt; see the notes after the results.", "structure": {"cell": {"a": 5.861, "c": 14.45}, "sites": [["Ni", "3a", 0, 0, 0], ["Ni", "3a", 0, 0, 0.3737], ["Ga", "3a", 0, 0, 0.6184], ["Ga", "9b", 0.1693, 0.8307, 0.83], ["O", "3a", 0, 0, 0.2366], ["O", "3a", 0, 0, 0.7524], ["O", "9b", 0.1551, 0.8449, 0.0893], ["O", "9b", 0.1754, 0.8246, 0.5753]], "relaxed_in": "r²SCAN+U (U = 2.4 eV on Ni)", "starting_structure": "a calculated one from the Alexandria database"}, "values": {"band_gap_eV": 2.84, "gap_type": "indirect", "least_direct_gap_eV": 2.95, "sizes_of_the_largest_moments_within_atomic_spheres_μB": {"Ni": 1.69}}, "measured": ["Measured on NiGa2O4 (alloy, Fd-3m): band gap 3.8 eV (film, spectroscopic ellipsometry)."], "ground_state": {"method": "r²SCAN+U", "program": "dft", "energy_above_hull_meV_per_atom": 65, "band_gap_eV": 1.91, "magnetic_order": "antiferromagnetic"}, "notes_on_the_results": {"notes": ["The remaining notes are on the crystal's structure and ground state.", "The crystal lies 65 meV per atom above another structure of this formula, one from OQMD in space group P4_122."]}, "run_times": {"this_property": ["HSE06 single point with band energies (28 atoms, 36 k-points, bands at 3 k-points, spin-polarised): 1.9 min on 16 vCPUs (AMD EPYC)."]}}